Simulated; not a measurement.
{"formula": "Y2Ag2Te3S", "space_group": "Cm", "property": "Bader charges", "method": {"name": "r²SCAN+rVV10, with Bader's analysis of the density", "program": "our DFT code", "known_error": "In our tests on over 100 crystals, our DFT code's and VASP's mean charges of an element differed by 0.01 e in the median, and by about 0.3 e at most, in perchlorates, where our DFT code's match a calculation with all the electrons."}, "notes": ["Sites are numbered by element in the order of the structure's list, and are given only where an element's atoms differ by 0.05 e or more.", "A Bader charge is not an oxidation state: in a salt it's usually smaller, and in an alloy it also counts how the atoms share the space.", "Our own script averages the atoms' charges, and gives any maximum of the density on a bond between two like atoms of a non-metal or metalloid to those atoms.", "The values leave out spin–orbit coupling.", "The remaining notes are on the crystal's structure and ground state.", "r²SCAN+rVV10 puts Cu's and Ag's filled d levels too high, so such a compound's gap is typically 0.6 to 1.1 eV too narrow, and can close."], "structure": {"cell": {"a": 9.534, "b": 10.272, "c": 4.444, "beta": 91.06}, "sites": [["Ag", "4b", 0, 0.2463, 0], ["Y", "2a", 0.2503, 0, 0.1701], ["Y", "2a", 0.7044, 0, 0.7439], ["Te", "2a", 0.9336, 0, 0.2515], ["Te", "4b", 0.247, 0.2061, 0.677], ["S", "2a", 0.5349, 0, 0.2274]], "relaxed_in": "r²SCAN+rVV10", "starting_structure": "a calculated one from the Open Quantum Materials Database"}, "values": {"mean_charges_e": {"Ag": 0.16, "Y": 1.91, "Te": -0.96, "S": -1.26}, "charges_of_unlike_sites_e": {"Y1": 1.89, "Y2": 1.94}, "mean_basin_volumes_Å3": {"Ag": 22.3, "Y": 15.7, "Te": 37.6, "S": 28.8}}, "ground_state": {"method": "r²SCAN+rVV10", "program": "our DFT code", "energy_above_hull_meV_per_atom": 49, "magnetic_order": "none"}, "run_times": {"this_property": ["Our DFT code, r²SCAN+rVV10 single point with Bader charges (8 atoms, 168 k-points): 35 s on 4 vCPUs (AMD EPYC)."]}}